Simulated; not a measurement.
{"step": "HMe-amd* → Me-amd* + H*", "abbreviations": {"HMe-amd": "N,N'-dimethylacetamidine, C4H10N2", "Me-amd": "N,N'-dimethylacetamidinate, C4H9N2"}, "face": "CoSi₂(110)", "about": "Part of a network of reactions for the thermal atomic layer deposition of CoSi2 on itself. The slab was cut from the crystal at rev-vdW-DF2's lattice (a = 5.349 Å), and is 7.6 Å thick, with its lowest 60% of atoms held and Co and Si outermost. In rev-vdW-DF2 its surface energy is 16% above that of the lowest face that was tried, (111), at chemical potentials midway between those of the film's equilibria with its two neighbouring solids. In rev-vdW-DF2's tests of this slab with Cl, CO and an adatom, a finer k-mesh than the energies' moved an energy of adsorption by up to 0.03 eV (1.8%), a wider cell (where the site was the same) by 0.02 eV (1.3%), and more held layers by 0.03 eV (1.8%), where the percentages are of those energies' mean size.", "method": "Plane-wave PAW DFT in our DFT code. rev-vdW-DF2 made the structures and vibrations, from starts that learned potentials proposed, and r²SCAN+rVV10, optB88-vdW and RPBE are single points on those structures. optB88-vdW is close kin to rev-vdW-DF2, so their agreement shows little, and RPBE has no dispersion, so it binds large fragments too weakly. A star marks what is adsorbed. Each fragment is alone in its cell on a clean face, where a film that grows is crowded and rough. Energies are electronic, with no zero-point energy unless they say so. The slab is Co30Si60, with its lowest 54 atoms held, in a cell of 1.21 nm² by 25 Å, with a dipole correction. Its k-mesh is 2×2 shifted for structures and 3×3 shifted for energies, which are extrapolated from a Gaussian smearing of 0.2 eV. Each energy had a search for lower electronic states. rev-vdW-DF2's also tested for a magnet, and the other methods have spin only where it found one. Wavenumbers are with the slab held still, so by the reduced mass the stretch of a bond to one of its atoms is too low, by up to about half where that atom is much the lighter. Reactants and products are each at their lowest found, and apart, from runs that aren't among those timed here. Free molecules and solids were relaxed in rev-vdW-DF2 too, in cells and meshes of their own, and each method has one cutoff for them and the slab. Atoms count as bonded within 1.22 times the sum of their covalent radii plus 0.1 Å, and hollows of different stacking aren't told apart.", "search": "The learned potential PET-MAD began 18 scans and 40 guesses with the bonds half made, and refined the lowest, which it also tried at 24 other places. Another learned potential climbed from 32 copies of the lowest tops. DFT tried 3 of the lowest paths, and a lower one may exist. Moves between sites and conformers are taken to be faster than the step. One calculator jumped between all these structures, which is the likely cause of any warning on its trajectory's energy.", "known_errors": ["Against 15 barriers of small molecules on Ru, Rh, Ir and NiAl, derived from measurements (three are those of functionals that match molecular beams, one of them RPBE), the mean absolute error was 0.41 eV (46% of the mean size) in rev-vdW-DF2, 0.50 (55%) in r²SCAN+rVV10, 0.35 (39%) in optB88-vdW and 0.16 (18%) in RPBE. On average rev-vdW-DF2 put the 7 from the gas 0.56 eV (77%) too low, the 5 splittings on the surface 0.29 eV (31%) too low and the 3 recombinations 0.28 eV (22%) too high. In rev-vdW-DF2, 29 differences between them of over 0.2 eV (0.87 on average) were 58% off, and 86% had the right sign. So rev-vdW-DF2 missed our pass mark (0.2 eV and 25%, with differences under 50% off and 85% right in sign). RPBE met it. Trends between faces are barely tested. No measured case had a halogen, a precursor or a large ligand, or was on Mo or a silicide.", "A random 162 steps were searched again on PET-MAD alone, about three times as hard and from another seed. In rev-vdW-DF2 its top was over 0.1 eV lower (about 14% of a typical barrier) in 24, and that much higher in 11. Only 10 of the lower ones were converged saddles that lead to the products, and those were at most 0.5 eV lower.", "As a test of the program alone, VASP made r²SCAN+rVV10 single points on the same structures for 1099 steps of smaller fragments without spin. Its barriers differed from our DFT code's by a mean 0.004 eV (0.6% of their mean size), and by at most 0.03."], "outcome": "The top is a saddle that was converged on DFT's forces, with a negative curvature along its mode. DFT relaxations from its two sides gave the structures before and after it. Those could stop at 0.05 eV/Å, so either may be a shelf and no true minimum.", "top_above_the_reactants_eV": {"rev-vdW-DF2": 0.72, "r²SCAN+rVV10": 0.69, "optB88-vdW": 0.83, "RPBE": 0.63, "range": "0.20 eV, 28% of their mean size (0.14 eV without RPBE)"}, "top_above_the_free_molecule_eV": {"rev-vdW-DF2": -1.17, "r²SCAN+rVV10": -1.43, "optB88-vdW": -1.17, "RPBE": 0.14, "range": "1.57 eV, 161% of their mean size (0.26 eV without RPBE)", "signs": "differ, but only by RPBE's"}, "reaction_energy_eV": {"rev-vdW-DF2": -0.25, "r²SCAN+rVV10": -0.35, "optB88-vdW": -0.19, "RPBE": -0.32, "range": "0.16 eV, 58% of their mean size (0.16 eV without RPBE)", "signs": "agree"}, "rates": {"about": "By transition-state theory, at kT/h over the highest in free energy of the top and the two sides, with no tunnelling, diffusion or count of equivalent paths. Where two fragments meet, a constant is per site, and is to be multiplied by both coverages. The adsorbate's atoms vibrate harmonically on a rigid slab, with imaginary modes and those under 50 cm⁻¹ raised to that, which understates the entropy of what is loosely bound.", "°C": [200, 300, 400], "forward": {"rev-vdW-DF2_zero_point_change_to_the_top_eV": -0.15, "rev-vdW-DF2_prefactor_over_the_top_at_300_°C_per_s": "2.6e+13", "log10_rate_constant_per_s": {"rev-vdW-DF2": [7.3, 8.5, 9.3], "r²SCAN+rVV10": [7.6, 8.7, 9.5], "optB88-vdW": [6.1, 7.5, 8.4], "RPBE": [8.3, 9.2, 9.9], "range": [2.2, 1.7, 1.5], "range_without_RPBE": [1.5, 1.2, 1.1]}}, "backward": {"rev-vdW-DF2_zero_point_change_to_the_top_eV": -0.04, "rev-vdW-DF2_prefactor_over_the_top_at_300_°C_per_s": "5.8e+12", "log10_rate_constant_per_s": {"rev-vdW-DF2": [2.9, 4.6, 5.9], "r²SCAN+rVV10": [2.1, 4.0, 5.3], "optB88-vdW": [2.3, 4.1, 5.5], "RPBE": [3.0, 4.7, 6.0], "range": [0.9, 0.7, 0.7], "range_without_RPBE": [0.8, 0.6, 0.6]}}, "from_the_gas": {"about": "Of an ideal gas that is trapped at every collision, and then either leaves or takes this step, on 15 sites a nm².", "collisions_per_site_and_s_at_10_Pa": [8700.0, 7900.0, 7300.0], "log10_chance_per_collision": {"rev-vdW-DF2": [0.0, 0.0, 0.0], "r²SCAN+rVV10": [0.0, 0.0, 0.0], "optB88-vdW": [0.0, 0.0, 0.0], "RPBE": [-6.9, -6.7, -6.5], "range": [6.9, 6.7, 6.5], "range_without_RPBE": [0.0, 0.0, 0.0]}}}, "in_rev-vdW-DF2": {"apart": {"HMe-amd*": "N to 1 Si; C to 1 Si; N to 1 Co", "Me-amd*": "N to 1 Co; N to 1 Si", "H*": "H to 1 Co and 1 Si"}, "along_the_path": {"before": {"eV_against_the_top_on_the_structures_mesh": -0.19, "parting_N11–H12_Å": 1.04, "bonded": "N to 1 Si"}, "top": {"eV_against_the_top_on_the_structures_mesh": 0.0, "parting_N11–H12_Å": 1.33, "bonded": "N to 1 Si; N to 1 Co; H to 1 Co"}, "after": {"eV_against_the_top_on_the_structures_mesh": -0.62, "parting_N11–H12_Å": 2.31, "bonded": "N to 1 Si; N to 1 Co; H to 1 Co and 1 Si"}}, "at_the_top": {"bonds_to_the_slab_Å": {"N5–Si(s)": [1.87], "N11–Co(s)": [2.08], "H12–Co(s)": [1.67]}, "own_bonds_Å": {"C1–N5": 1.47, "N5–C6": 1.34, "C6–C7": 1.5, "C6–N11": 1.34, "N11–H12": 1.33, "N11–C13": 1.46}, "bader_charge_e": -0.45, "bader_charges_e": {"C1": 0.31, "N5": -1.38, "C6": 1.01, "C7": 0.02, "N11": -1.08, "C13": 0.32}, "work_function_eV": {"clean": 5.09, "with_it": 3.65}, "d_band_centre_of_the_bonded_atoms_when_clean_eV": -1.17, "largest_move_of_a_slab_atom_Å": 0.25, "wavenumbers_cm-1": "1045i 61 78 110 115 144 168 207 235 241 270 334 369 423 518 566 610 804 903 955 1006 1029 1085 1097 1116 1132 1160 1322 1352 1377 1387 1412 1413 1429 1437 1442 1454 1463 1515 2920 2931 2953 2992 2999 3009 3013 3023 3078", "structure_Å": "C1 0.00 0.00 2.44; H2 0.32 0.66 1.62; H3 0.85 -0.11 3.13; H4 -0.84 0.50 2.95; N5 -0.40 -1.29 1.87; C6 -0.72 -2.30 2.70; C7 -0.83 -2.07 4.18; H8 0.06 -2.46 4.70; H9 -1.70 -2.60 4.58; H10 -0.93 -1.01 4.42; N11 -0.97 -3.51 2.18; H12 -0.05 -3.88 1.29; C13 -1.30 -4.63 3.06; H14 -2.39 -4.67 3.23; H15 -0.78 -4.58 4.02; H16 -1.00 -5.56 2.56; Si(s) -0.75 -1.46 0.04; Co(s) -1.24 -3.71 0.13"}}, "notes": ["No barrier was sought between the gas and its adsorbed state."], "run_times": ["a search for a fragment's poses with the learned potential PET-MAD (106 atoms): 1,246 s on 16 vCPUs (Intel Xeon).", "a search for a step's saddles with the learned potential PET-MAD (106 atoms): 1,637 s on 16 vCPUs (AMD EPYC).", "rev-vdW-DF2 search for a saddle and its ends in our DFT code, with the learned potential PET-MAD choosing the steps, 2 runs (106 atoms): 671 to 952 s each on 16 vCPUs (AMD EPYC, Intel Xeon).", "rev-vdW-DF2 relaxation of a slab in our DFT code (90 atoms): 25 s on 16 vCPUs (AMD EPYC).", "rev-vdW-DF2 single point on a slab in our DFT code, with a search for lower electronic states, 3 runs (90 to 106 atoms): 59 to 470 s each on 16 vCPUs (AMD EPYC, Intel Xeon).", "r²SCAN+rVV10 single point on a slab in our DFT code, with a search for lower electronic states, 2 runs (90 to 106 atoms): 132 to 498 s each on 16 vCPUs (AMD EPYC, Intel Xeon).", "optB88-vdW single point on a slab in our DFT code, with a search for lower electronic states, 2 runs (90 to 106 atoms): 115 to 154 s each on 16 vCPUs (AMD EPYC, Intel Xeon).", "RPBE single point on a slab in our DFT code, with a search for lower electronic states, 2 runs (90 to 106 atoms): 38 to 114 s each on 16 vCPUs (AMD EPYC, Intel Xeon).", "searches for saddles and their ends with a learned potential, and not DFT (106 atoms): 28 s on one shared H100.", "rev-vdW-DF2 force constants of an adsorbate by finite differences in our DFT code, 3 runs (106 atoms): 472 to 801 s each on 16 vCPUs (AMD EPYC)."]}